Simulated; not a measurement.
{"formula": "C10H10O7", "space_group": "P-1", "property": "spin–orbit splittings at the band edges", "method": {"name": "r²SCAN with spin–orbit coupling", "program": "dft", "known_error": "In our tests on 11 semiconductors with no atom heavier than tellurium, r²SCAN's split-off energies were typically 5% under the measured ones (in Carrier and Wei, arXiv:cond-mat/0403409), while its gaps are usually too narrow, and its spin splittings have had only one test against measurement (Sakano et al., arXiv:1205.3005)."}, "notes": ["The bands, and so the gap, were made self-consistent with spin–orbit coupling, with no atom moved.", "The crystal has an inversion, which with time reversal keeps every level twofold, so no band's spins are split.", "Coordinates of k are in the reciprocal axes of the conventional cell.", "The remaining notes are on the crystal's structure and ground state.", "In a crystal of molecules, the gap in r²SCAN+rVV10 was typically 35 to 45% narrower than by G₀W₀ in our tests."], "structure": {"cell": {"a": 7.539, "b": 8.852, "c": 8.822, "alpha": 113.43, "beta": 108.89, "gamma": 95.63}, "sites": [["C", "2i", 0.005, 0.3053, 0.3101], ["C", "2i", 0.0553, 0.6109, 0.7948], ["C", "2i", 0.0593, 0.546, 0.2504], ["C", "2i", 0.1798, 0.3811, 0.4609], ["C", "2i", 0.1833, 0.146, 0.9284], ["C", "2i", 0.2331, 0.6219, 0.4023], ["C", "2i", 0.2492, 0.6845, 0.9467], ["C", "2i", 0.2485, 0.3036, 0.5834], ["C", "2i", 0.293, 0.5397, 0.5077], ["C", "2i", 0.3485, 0.7911, 0.4499], ["H", "2i", 0.0124, 0.6121, 0.1707], ["H", "2i", 0.0268, 0.1202, 0.8578], ["H", "2i", 0.0876, 0.8146, 0.7229], ["H", "2i", 0.1884, 0.1234, 0.6412], ["H", "2i", 0.2128, 0.0864, 0.0181], ["H", "2i", 0.2465, 0.284, 0.0071], ["H", "2i", 0.4016, 0.0987, 0.8579], ["H", "2i", 0.4249, 0.6283, 0.1199], ["H", "2i", 0.4254, 0.5992, 0.6284], ["H", "2i", 0.4226, 0.0295, 0.3802], ["O", "2i", 0.1326, 0.161, 0.5431], ["O", "2i", 0.2601, 0.0736, 0.7945], ["O", "2i", 0.2954, 0.5811, 0.0178], ["O", "2i", 0.3001, 0.8605, 0.3519], ["O", "2i", 0.3534, 0.8242, 0.9955], ["O", "2i", 0.4047, 0.3745, 0.7142], ["O", "2i", 0.497, 0.1417, 0.3987]], "relaxed_in": "r²SCAN+rVV10", "starting_structure": "a measured one from the Crystallography Open Database"}, "values": {"r²SCAN_gap_without_the_coupling_eV": 3.73, "r²SCAN_gap_with_the_coupling_eV": 3.73, "valence_top_at": "near k = (0.5, 0.5, −0.33)", "conduction_bottom_at": "zone-boundary point k = (0, 0.5, 0)", "valence_spin_splitting_meV": 0, "valence_spin_splitting_coefficient_α_eV_Å": 0, "conduction_spin_splitting_meV": 0, "conduction_spin_splitting_coefficient_α_eV_Å": 0}, "ground_state": {"method": "r²SCAN+rVV10", "program": "dft", "energy_above_hull_meV_per_atom": 152, "magnetic_order": "none"}, "notes_on_the_results": {"notes": ["Without the coupling, neither edge is a threefold level that lies clear of the other bands, so no split-off energy is given.", "The remaining notes are on the crystal's structure and ground state.", "Its volume ends 6% smaller than in the measured structure from which it began. The calculation leaves out thermal and zero-point expansion."]}, "run_times": {"this_property": ["r²SCAN single point, 2 runs (54 atoms): 7 s (3×3×3 k-mesh) and 27 s (96 k-points) on 16 vCPUs (Intel Xeon).", "r²SCAN single point with band energies, 2 runs (54 atoms, 3×3×3 k-mesh): 9 s (bands at 22 k-points) and 38 s (bands at 107 k-points) on 16 vCPUs (Intel Xeon).", "r²SCAN+SOC single point with band energies (54 atoms, 3×3×3 k-mesh, with a search for the band edges over many further k-points): 22 s on 16 vCPUs (Intel Xeon).", "Together these used 27 vCPU-minutes."]}}